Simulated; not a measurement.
{"formula": "Na2MgCl4", "space_group": "Pbam", "property": "relaxed structure and formation energy", "method": {"name": "r²SCAN", "program": "dft", "known_error": "On oxides and halides in our tests, it missed measured formation enthalpies by 0.07 eV per atom and volumes by 1% on average. Its competing phases and elements may have used any of our builds. Put on one zero, their energies agreed within 0.13 meV per atom in nine of ten, but about one magnetic run in fifty ended in another state."}, "notes": ["A learned potential took the relaxation's first steps, and DFT finished it. No distortion of lower symmetry was looked for, except any that an order of spins or orbitals brings, so the crystal may be unstable against one.", "The hull is built from a list of measured and predicted phases of these elements, in the same method. Most of those were relaxed by a learned potential and then loosely by DFT, which in a few left the potential's cell as it was.", "A label such as Cl1 counts that element's sites, in the structure's order.", "The formation energy is relative to bcc Na, hcp Mg and Cl₂ molecules.", "The gap of a halide in r²SCAN is typically 25 to 35% too narrow, by our tests."], "structure": {"cell": {"a": 6.88, "b": 11.881, "c": 3.799}, "sites": [["Na", "4g", 0.0838, 0.3193, 0], ["Mg", "2b", 0, 0, 0.5], ["Cl", "4g", 0.2373, 0.0443, 0], ["Cl", "4h", 0.1218, 0.8046, 0.5]], "relaxed_in": "r²SCAN", "before_relaxation": {"source": "a calculated one from the Materials Project", "space_group": "Pbam", "cell": {"a": 6.888, "b": 11.803, "c": 3.799}, "sites": [["Na", "4g", 0.0853, 0.3185, 0], ["Mg", "2b", 0, 0, 0.5], ["Cl", "4g", 0.2378, 0.0437, 0], ["Cl", "4h", 0.1201, 0.8034, 0.5]]}}, "values": {"formation_energy_eV_per_atom": -2.122, "energy_above_hull_meV_per_atom": 8, "cohesive_energy_eV_per_atom": 3.42, "band_gap_eV": 5.8, "gap_is_direct": false, "least_direct_gap_eV": 5.81, "density_g_per_cm3": 2.27, "volume_Å3_per_atom": 22.18, "magnetic_order": "none", "dimensions_of_bonding": 3, "is_polar": false, "nearest_neighbours_Å": {"Mg–Cl": 2.47, "Na–Cl": 2.78}, "neighbours": {"Na": "7 Cl (6 at 2.78 to 2.94 and 1 at 3.43 Å)", "Mg": "6 Cl (2 at 2.47 and 4 at 2.56 Å) [MgCl₆ octahedron, angles 84 to 96°]", "Cl1": "2 Mg at 2.56 Å (96° apart) and 3 Na (1 at 2.88, 1 at 2.94 and 1 at 3.43 Å)", "Cl2": "1 Mg at 2.47 Å and 4 Na (2 at 2.78 and 2 at 2.79 Å)"}, "shortest_distances_of_other_pairs_Å": {"Na–Na": 3.8, "Mg–Mg": 3.8}, "lowest_mixture_of_other_formulas": [{"formula": "Na6MgCl8", "space_group": "Fm-3m", "share_of_atoms": 0.714, "formation_energy_eV_per_atom": -2.116, "structure_is_from": "the Materials Project"}, {"formula": "MgCl2", "space_group": "R-3m", "share_of_atoms": 0.286, "formation_energy_eV_per_atom": -2.164, "structure_is_from": "the Materials Project"}], "energy_above_that_mixture_meV_per_atom": 8}, "notes_on_the_results": {"notes": ["Through its 7 Cl, Na shares faces with 2 Na, edges with 3 Na and 4 Mg, and corners with 6 Na and 2 Mg. Through its 6 Cl, Mg shares edges with 8 Na and 2 Mg, and corners with 4 Na.", "Learned potentials relaxed some other structures of this formula and put them higher, and DFT didn't calculate them, so one may still be lower. The nearest are in space groups Imma and Pnma, and are estimated to lie about 20 and 25 meV per atom higher.", "The relaxed crystal is itself among the listed phases, one from the Materials Project, and the Materials Project or the COD lists a sample in its space group.", "No moments survive from a start with parallel spins.", "The band gap is indirect, from a point near k = (0.09, 0.12, 0) to Γ. At their nearest, the two edges' k-points lie 0.10 Å⁻¹ apart. The least direct gap lies at Γ. Here k is in the reciprocal axes of the conventional cell."]}, "run_times": {"relaxation_and_ground_state": ["r²SCAN single point, 2 runs (14 atoms): 9 s (30 k-points, spin-polarised) and 28 s (120 k-points) on 4 vCPUs (Intel Xeon).", "r²SCAN relaxation (14 atoms, 30 k-points, 5 steps): 10 s on 4 vCPUs (Intel Xeon 6975P-C).", "r²SCAN single point with band energies, 4 runs (14 atoms, 30 k-points): from 5 s (bands at 8 k-points) to 10 s (bands at 73 k-points) on 4 vCPUs, summing to 30 s.", "Together these used 5.1 vCPU-minutes."]}}